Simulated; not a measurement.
{"formula": "Cu2CdSnS4", "space_group": "I-42m", "property": "shifts of the vibrations at Γ with pressure", "method": {"name": "harmonic modes at Γ, from force constants by perturbation theory in r²SCAN, in cells with 1% less and more volume, with the shape and atoms relaxed", "program": "The DFT code, with our own scripts for the modes and their slopes", "known_error": "In our tests on 14 insulators without moments, half of 62 measured slopes, all under 10 cm⁻¹ per GPa, were met within 0.4, and nine in ten within 1.1."}, "notes": ["A Grüneisen parameter is −d ln ν/d ln V, and a slope is that times the frequency over the bulk modulus, both at zero pressure and 0 K.", "In our tests, two codes' Grüneisen parameters differed by up to 0.15 for lines above 170 cm⁻¹, and mostly by up to 0.4 for those from 90 to 150, and none under 90 was compared. For a line near 90 cm⁻¹ that pressure softens fast, they were −5.9 and −4.4.", "Polar modes are taken at their transverse frequencies.", "The values leave out spin–orbit coupling.", "The remaining notes are on the crystal's structure and ground state.", "The ground state's two gaps alone don't show whether spin–orbit coupling has inverted the bands.", "r²SCAN puts Cu's and Ag's filled d levels too high, so such a compound's gap is typically 0.6 to 1.1 eV too narrow, and can close."], "values": {"highest_mode_slope_cm-1_per_GPa": 6.7, "highest_mode_gruneisen_parameter": 1.4, "least_gruneisen_parameter_of_modes_from_50_cm-1": -1.6, "modes": [{"frequency_cm-1": 61, "symmetry": "E", "allowed_in": "Raman and infrared", "gruneisen_parameter": -1.6, "slope_cm-1_per_GPa": -1.3, "kinetic_energy_and_motion": "Cu 45%, Cd 37%, S 15%"}, {"frequency_cm-1": 74, "symmetry": "B1", "allowed_in": "Raman", "gruneisen_parameter": 0.4, "slope_cm-1_per_GPa": 0.4, "kinetic_energy_and_motion": "Cu 92%"}, {"frequency_cm-1": 75, "symmetry": "B2", "allowed_in": "Raman and infrared", "gruneisen_parameter": 0.1, "slope_cm-1_per_GPa": 0.1, "kinetic_energy_and_motion": "Cd 57%, Sn 32%"}, {"frequency_cm-1": 93, "symmetry": "E", "allowed_in": "Raman and infrared", "gruneisen_parameter": 0.4, "slope_cm-1_per_GPa": 0.5, "kinetic_energy_and_motion": "Cu 47%, Sn 32%"}, {"frequency_cm-1": 136, "symmetry": "B2", "allowed_in": "Raman and infrared", "gruneisen_parameter": 2.2, "slope_cm-1_per_GPa": 4.2, "kinetic_energy_and_motion": "Cu 72%, Sn 16%"}, {"frequency_cm-1": 141, "symmetry": "E", "allowed_in": "Raman and infrared", "gruneisen_parameter": 2.1, "slope_cm-1_per_GPa": 4.2, "kinetic_energy_and_motion": "Cu 57%, Cd 20%, Sn 20%"}, {"frequency_cm-1": 223, "symmetry": "E", "allowed_in": "Raman and infrared", "gruneisen_parameter": 2.8, "slope_cm-1_per_GPa": 8.7, "kinetic_energy_and_motion": "S 74%, Cu 21%; stretches Cu–S"}, {"frequency_cm-1": 263, "symmetry": "B2", "allowed_in": "Raman and infrared", "gruneisen_parameter": 1.44, "slope_cm-1_per_GPa": 5.2, "kinetic_energy_and_motion": "S 73%"}, {"frequency_cm-1": 266, "symmetry": "E", "allowed_in": "Raman and infrared", "gruneisen_parameter": 1.93, "slope_cm-1_per_GPa": 7.1, "kinetic_energy_and_motion": "S 87%"}, {"frequency_cm-1": 270, "symmetry": "A2", "allowed_in": "neither Raman nor infrared", "gruneisen_parameter": 1.96, "slope_cm-1_per_GPa": 7.4, "kinetic_energy_and_motion": "S 100%; stretches Cu–S"}, {"frequency_cm-1": 275, "symmetry": "B1", "allowed_in": "Raman", "gruneisen_parameter": 2.02, "slope_cm-1_per_GPa": 7.7, "kinetic_energy_and_motion": "S 92%; stretches Cu–S"}, {"frequency_cm-1": 283, "symmetry": "A1", "allowed_in": "Raman", "gruneisen_parameter": 1.32, "slope_cm-1_per_GPa": 5.2, "kinetic_energy_and_motion": "S 100%"}, {"frequency_cm-1": 313, "symmetry": "A1", "allowed_in": "Raman", "gruneisen_parameter": 1.43, "slope_cm-1_per_GPa": 6.2, "kinetic_energy_and_motion": "S 100%; stretches Sn–S"}, {"frequency_cm-1": 328, "symmetry": "E", "allowed_in": "Raman and infrared", "gruneisen_parameter": 1.43, "slope_cm-1_per_GPa": 6.5, "kinetic_energy_and_motion": "S 83%, Sn 16%; stretches Sn–S"}, {"frequency_cm-1": 346, "symmetry": "B2", "allowed_in": "Raman and infrared", "gruneisen_parameter": 1.4, "slope_cm-1_per_GPa": 6.7, "kinetic_energy_and_motion": "S 84%, Sn 15%; stretches Sn–S"}], "bulk_modulus_GPa": 72, "percent_change_of_axes_for_1_percent_of_volume": {"a": 0.32, "c": 0.37}}, "structure": {"cell": {"a": 5.582, "c": 10.882}, "sites": [["Cu", "4d", 0, 0.5, 0.25], ["Cd", "2a", 0, 0, 0], ["Sn", "2b", 0, 0, 0.5], ["S", "8i", 0.2416, 0.2416, 0.3603]], "relaxed_in": "r²SCAN", "starting_structure": "a calculated one from the Materials Project"}, "ground_state": {"method": "r²SCAN", "program": "dft", "energy_above_hull_meV_per_atom": 6, "magnetic_order": "none"}, "notes_on_the_results": {"notes": ["A separate calculation of its harmonic spectrum, by frozen waves, found no imaginary mode at its own wavevectors."]}, "run_times": {"this_property": ["r²SCAN relaxation in a fixed cell, 5 runs (8 atoms, 245 k-points): from 12 s (1 step) to 21 s (3 steps) on 4 vCPUs (AMD EPYC), summing to 78 s.", "r²SCAN DFPT Γ-point phonons with their ground state, 3 runs (8 atoms, 245 k-points): 26 to 29 s each on 16 vCPUs (AMD EPYC), summing to 83 s.", "Together these used 27 vCPU-minutes."]}}